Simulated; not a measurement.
{"formula": "CaMnC", "space_group": "P4/nmm", "property": "Bader charges", "method": {"name": "r²SCAN+rVV10, with Bader's analysis of the density", "program": "our DFT code", "known_error": "In our tests on over 100 crystals, our DFT code's and VASP's mean charges of an element differed by 0.01 e in the median, and by about 0.3 e at most, in perchlorates, where our DFT code's match a calculation with all the electrons."}, "notes": ["A Bader charge is not an oxidation state: in a salt it's usually smaller, and in an alloy it also counts how the atoms share the space.", "Our own script averages the atoms' charges, and gives any maximum of the density on a bond between two like atoms of a non-metal or metalloid to those atoms.", "Electrons between the atoms, as in an electride, count as an atom's unless the density has a maximum there.", "The remaining notes are on the crystal's structure and ground state.", "r²SCAN+rVV10 can give a metal moments that are too large, or that the real one lacks, and can choose the wrong order."], "structure": {"origin_choice": 2, "cell": {"a": 3.407, "c": 8.379}, "sites": [["Ca", "2c", 0.25, 0.25, 0.3012], ["Mn", "2a", 0.75, 0.25, 0], ["C", "2c", 0.25, 0.25, 0.874]], "relaxed_in": "r²SCAN+rVV10", "starting_structure": "a calculated one from the Open Quantum Materials Database"}, "values": {"mean_charges_e": {"Ca": 1.14, "Mn": 0.75, "C": -1.69}, "mean_basin_volumes_Å3": {"Ca": 18.8, "Mn": 9.6, "C": 16.4}, "electrons_outside_the_atoms_per_formula_unit": 0.21}, "ground_state": {"method": "r²SCAN+rVV10", "program": "our DFT code", "energy_above_hull_meV_per_atom": 44, "magnetic_order": "antiferromagnetic"}, "notes_on_the_results": {"notes": ["The density has maxima away from the nuclei, whose 0.21 electrons per formula unit belong to no atom.", "The basins leave out 8% of the cell, where the density is under 0.001 electrons per bohr³ or belongs to no atom."]}, "run_times": {"this_property": ["Our DFT code, r²SCAN+rVV10 single point with Bader charges (12 atoms, 484 k-points, spin-polarised): 22 s on 16 vCPUs (AMD EPYC)."]}}